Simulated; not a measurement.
{"formula": "MgNiW2O8", "space_group": "P1", "property": "magnetic ordering temperature, exchange couplings and magnons", "method": {"name": "r²SCAN+U (U = 2.4 eV on Ni and 3 eV on W) fit to collinear orders' energies, with a classical Monte Carlo", "program": "The DFT code and UppASD 6.0.2", "known_error": "On oxides and fluorides with a U it was mostly too low, and came within a quarter of the measured ordering temperature for 7 of 9 in our first test but only 1 of 11 in a second, where it gave 0.1 to 2 times the measured one, and it was far too high for a ferromagnetic iodide."}, "notes": ["The couplings are from the energies of collinear orders, with the relaxed crystal held. 14 runs were made, in cells of up to 24 atoms. The k-meshes have 36 to 40 points.", "They are fitted to E = −Σ J e·e over pairs of unit vectors, so a positive J favours parallel spins. There are 7 couplings, out to 7.5 Å, which take in those of longer bonds. They have as many terms as there are energies, so nothing tests the fit.", "The Curie–Weiss temperature is much rougher than an ordering temperature, and can have the wrong sign where couplings compete.", "A coupling's neighbours are the number of such pairs that an atom of its first site has, on average.", "With the same couplings, quantum spins S would have mean-field and Curie–Weiss temperatures (S + 1)/S times as large as these classical ones.", "With a U the couplings and magnons may still be too strong. Classical spins order too low, which can hide that in the temperature.", "The values leave out spin–orbit coupling.", "The remaining notes are on the crystal's structure and ground state.", "In our tests on oxides of divalent Mn or Ni, the gap in r²SCAN with a U was mostly too narrow, by up to 1.8 eV.", "r²SCAN+U can choose the wrong magnetic order, or give one to a crystal that really has none."], "caution": "Some of these results are doubtful; see the notes after them.", "structure": {"cell": {"a": 4.919, "b": 5.709, "c": 5.769, "alpha": 69.64, "beta": 88.72, "gamma": 64.58}, "sites": [["Mg", "1a", 0, 0, 0], ["Ni", "1a", 0.5245, 0.9607, 0.6961], ["W", "1a", 0.2961, 0.426, 0.0394], ["W", "1a", 0.7614, 0.482, 0.3871], ["O", "1a", 0.1976, 0.2509, 0.3762], ["O", "1a", 0.2597, 0.2039, 0.8978], ["O", "1a", 0.2964, 0.7228, 0.7941], ["O", "1a", 0.3588, 0.6677, 0.2501], ["O", "1a", 0.7044, 0.2381, 0.1619], ["O", "1a", 0.7483, 0.2008, 0.653], ["O", "1a", 0.7751, 0.7057, 0.5234], ["O", "1a", 0.8587, 0.6876, 0.0411]], "relaxed_in": "r²SCAN+U (U = 2.4 eV on Ni and 3 eV on W)", "starting_structure": "a calculated one from the Materials Project"}, "values": {"neel_temperature_K": null, "mean_field_temperature_K": 13, "curie_weiss_temperature_K": -12, "model_keeps_the_order": true, "magnon_bandwidth_meV": 3.8, "fastest_magnon_speed_km_per_s": 2.8, "mean_spins_with_what_they_induce_μB": {"Ni": 2.0}, "chief_couplings": [{"pair": "Ni–Ni", "distance_Å": 4.92, "neighbours": 2, "spins": "opposed", "J_meV": -0.23}, {"pair": "Ni–Ni", "distance_Å": 5.71, "neighbours": 2, "spins": "opposed", "J_meV": -0.26}, {"pair": "Ni–Ni", "distance_Å": 5.71, "neighbours": 2, "spins": "parallel", "J_meV": -0.12}, {"pair": "Ni–Ni", "distance_Å": 5.77, "neighbours": 2, "spins": "opposed", "J_meV": 0.04}, {"pair": "Ni–Ni", "distance_Å": 6.55, "neighbours": 2, "spins": "parallel", "J_meV": 0.18}, {"pair": "Ni–Ni", "distance_Å": 6.66, "neighbours": 2, "spins": "opposed", "J_meV": -1.11}, {"pair": "Ni–Ni", "distance_Å": 7.5, "neighbours": 2, "spins": "parallel", "J_meV": 0.0}]}, "ground_state": {"method": "r²SCAN+U", "program": "dft", "energy_above_hull_meV_per_atom": 52, "magnetic_order": "antiferromagnetic"}, "notes_on_the_results": {"notes": ["Some of its fitted couplings may be false, so none of these values can be relied on.", "All of one atom's couplings add up to: Ni +3.24 meV. In such a sum each counts as positive where it favours this order. In the model, parallel spins lie 3.1 meV per spin above this order, with the structure held.", "This order isn't quite stable in the model, but cooling it in UppASD finds nothing that is lower by a thousandth of its energy.", "In a classical Monte Carlo (UppASD) it orders at 7.3 K, against 13 K in mean field. In one direction the order has next to no stiffness, so the Monte Carlo's figure depends much on the shape of the sample that was simulated, and isn't given as a value.", "The magnons are from linear spin-wave theory without anisotropy. The long waves' speed in the slowest direction couldn't be settled.", "The fit has strong couplings of opposite signs at about 6.6 Å. They may stand in for a longer bond that it lacks, in which case its ordering temperature and magnons may be far off.", "The remaining notes are on the crystal's structure and ground state.", "Learned potentials relaxed some other structures of this formula and put them higher, and DFT didn't calculate them, so one may still be lower."]}, "run_times": {"this_property": ["r²SCAN+U single point, 14 runs (24 atoms, spin-polarised): from 14 s (36 k-points) to 22 s (40 k-points) on 16 vCPUs (AMD EPYC), summing to 3.9 min.", "UppASD, classical Heisenberg Monte Carlo temperature scan with the model's ground state and spin waves (2 spins and 14 couplings per cell, supercells of some thousands of spins): 25 s on 16 vCPUs (Intel Xeon).", "Together these used 69 vCPU-minutes."]}}